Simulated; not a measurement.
{"formula": "La2NiIn8", "space_group": "P4/mmm", "property": "Bader charges", "method": {"name": "r²SCAN, with Bader's analysis of the density", "program": "our DFT code", "known_error": "In our tests on over 100 crystals, our DFT code's and VASP's mean charges of an element differed by 0.01 e in the median, and by about 0.3 e at most, in perchlorates, where our DFT code's match a calculation with all the electrons."}, "notes": ["Sites are numbered by element in the order of the structure's list, and are given only where an element's atoms differ by 0.05 e or more.", "A Bader charge is not an oxidation state: in a salt it's usually smaller, and in an alloy it also counts how the atoms share the space.", "Our own script averages the atoms' charges, and gives any maximum of the density on a bond between two like atoms of a non-metal or metalloid to those atoms.", "Electrons between the atoms, as in an electride, count as an atom's unless the density has a maximum there."], "values": {"mean_charges_e": {"La": 1.22, "Ni": -0.5, "In": -0.24}, "charges_of_unlike_sites_e": {"In1": -0.39, "In2": -0.42, "In3": -0.08}, "mean_basin_volumes_Å3": {"La": 23.2, "Ni": 16.8, "In": 26.3}}, "structure": {"cell": {"a": 4.706, "c": 12.372}, "sites": [["La", "2g", 0, 0, 0.306], ["Ni", "1a", 0, 0, 0], ["In", "2e", 0, 0.5, 0.5], ["In", "2h", 0.5, 0.5, 0.3044], ["In", "4i", 0, 0.5, 0.1166]], "relaxed_in": "r²SCAN", "starting_structure": "a calculated one from the Alexandria database"}, "ground_state": {"method": "r²SCAN", "program": "our DFT code", "energy_above_hull_meV_per_atom": 8, "magnetic_order": "none"}, "run_times": {"this_property": ["Our DFT code, r²SCAN single point with Bader charges (11 atoms, 324 k-points): 33 s on 4 vCPUs (AMD EPYC)."]}}